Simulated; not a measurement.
{"material": "amorphous SiO₂/largely crystalline HfO₂ with an oxide layer of 50% Ce and 50% Te", "family": "dipole layers between amorphous silica and largely crystalline hafnia", "design": {"dopant": "Ce", "codopant": "Te", "share": 50}, "added_cations_1e14_per_cm2": {"Ce": 3.63, "Te": 3.63}, "method": "Learned potentials made this structure. NEP89 quenched the two films, and PET-MAD relaxed them, and then, with every mass set to 25 u, melted the middle of the stack at 5000 K, held it at 3200 K for 4.5 ps, cooled it to 1400 K in 9 ps and then to 100 K, and relaxed it. r²SCAN at 500 eV (PAW, Γ point, dipole correction) then relaxed it for up to 12 steps, towards 0.12 eV/Å. Atoms tagged 0 stayed where the potentials put them, and those tagged 2 moved as one body. The undoped stacks' and crystalline oxides' values were calculated beforehand in the DFT code, with the same PAW files. A threshold shift is the vacuum step of a blank, which is the same stack with a layer of HfO₂, less this stack's.", "check_against_measurements": "This method missed its check: for six elements, differences between mean shifts were 0.32 V off, where 0.25 was allowed and predicting no change gives 0.44. That supports a large change's direction, and not its size. The other quantities are unchecked. No measured shift was compared for Ce. No measured shift was compared for Te.", "limits": "There is no silicon channel, gate metal or fixed charge, and the layer was put at the interface by hand. The potentials have no explicit long-range electrostatics. PET-MAD's energies favour large dipoles more than r²SCAN's do, so it probably exaggerates differences between layers. The slab's free faces can set its gap. The melt's height is fixed by an assumed volume for each oxide, which the added thickness mostly repeats.", "note": "This is one small glass. Its step scatters from glass to glass by 0.6 to 1.2 V, depending on the layer, so only the mean of many is a prediction. A state's shares are as the DFT code divides it among the atoms, and another division would give other shares.", "zero_of_the_shifts": "The blank only adds HfO₂ to HfO₂, which should shift nothing, yet its vacuum step lies 0.26 ± 0.05 V from that of the stack with no layer, for an unknown cause. So the zero of these shifts is unsure by about that much, and those from the blank were mostly more negative than the measured ones.", "threshold_shift_of_all_cells_V": {"mean": -0.607, "standard_error": 0.07, "cells": 121, "mean_from_the_stack_with_no_layer": -0.352}, "r2SCAN": {"vacuum_step_hafnia_less_silica_eV": 0.111, "slab_gap_eV": 0.924, "highest_filled_state_shares": {"O": 0.8, "Si": 0.0, "Hf": 0.02, "Ce": 0.04, "Te": 0.13}, "lowest_empty_state_shares": {"O": 0.03, "Si": 0.0, "Hf": 0.0, "Ce": 0.97, "Te": 0.0}, "threshold_shift_V": -2.114, "largest_force_left_eV_per_angstrom": 0.092, "dopants": {"Ce": {"effective_coordination_number": 4.25, "oxygen_bond_angstrom": 2.166, "share_of_its_oxygens_on_Si": 0.44, "share_of_its_oxygens_on_Hf": 0.44}, "Te": {"effective_coordination_number": 3.61, "oxygen_bond_angstrom": 1.96, "share_of_its_oxygens_on_Si": 0.5, "share_of_its_oxygens_on_Hf": 0.33}}, "Si_O_Si_bridges": 41, "oxygens_on_one_Si": 14, "O_O_bonds": 0}, "structure_from_the_learned_potentials": {"cell_angstrom": [10.5, 10.5, 31.0], "elements": "O O Si O Si Si Si O O O O Si O O O O O O O Si O Si O Si O Si Si O O Si O Si O O O O O Si O O Si O Si Si O O Si O O O O Si Si O O O Si O Si O O O O O O O O Si O Si Si O Hf O O Hf O Hf O O Hf O Hf O O O O O Hf Hf O O Hf O O O O Hf O O Hf O O O O O O O Hf Hf O O O O Hf O Hf O Hf Hf O O Hf Hf Hf O O Hf O O Hf O Hf O O O O Hf O Hf O O O O O O O Ce Ce O O O O O O Te O Te O O O Te Te Ce O O Ce O", "tags": "011100011011011010010101011011011011110001000101111110110001100010011101221111111222212112211211212112111122122121222221122211212222211122112121111111111111111111111111", "positions_angstrom": [[1.367, 3.552, 9.452], [2.721, 7.796, 13.672], [6.924, 4.772, 9.89], [4.622, 0.198, 13.967], [2.68, 0.043, 7.657], [1.785, 3.06, 7.956], [7.221, 2.867, 6.341], [4.229, 6.025, 12.586], [0.107, 7.28, 11.587], [1.906, 1.447, 7.889], [6.574, 10.27, 11.998], [3.936, 7.624, 12.624], [5.672, 4.278, 9.044], [5.286, 8.329, 13.154], [9.008, 9.094, 15.988], [3.459, 10.0, 9.003], [2.497, 1.022, 15.483], [0.466, 3.497, 7.031], [2.461, 7.602, 8.983], [7.175, 3.322, 14.138], [6.526, 1.433, 5.94], [2.602, 7.443, 15.274], [8.234, 2.994, 7.693], [7.787, 10.183, 10.913], [9.153, 5.465, 6.963], [5.366, 4.94, 12.307], [5.88, 9.807, 13.416], [6.089, 9.77, 7.174], [8.54, 1.108, 10.834], [7.688, 8.451, 15.306], [8.081, 5.749, 9.281], [0.06, 8.843, 11.254], [8.922, 9.127, 11.437], [5.876, 3.805, 6.554], [2.664, 8.885, 16.132], [1.233, 6.604, 15.516], [6.338, 5.63, 11.152], [0.94, 3.018, 10.88], [10.291, 7.312, 8.276], [7.688, 7.738, 7.751], [4.943, 3.433, 7.864], [3.272, 6.634, 19.772], [8.811, 6.591, 8.084], [9.366, 3.856, 6.811], [3.839, 0.305, 6.509], [3.685, 8.261, 11.142], [5.399, 0.698, 6.906], [1.96, 3.589, 12.034], [0.94, 1.407, 10.804], [3.538, 2.947, 14.182], [0.395, 4.14, 16.343], [0.506, 5.744, 16.72], [8.537, 2.601, 11.394], [5.242, 8.067, 8.964], [7.485, 3.434, 10.546], [4.615, 3.545, 11.886], [3.756, 8.474, 9.535], [8.5, 3.417, 5.421], [6.584, 8.789, 8.341], [6.931, 9.72, 14.616], [9.928, 5.116, 13.464], [1.533, 9.385, 7.36], [3.312, 3.668, 7.654], [7.314, 9.8, 9.39], [0.588, 8.757, 17.56], [0.505, 9.265, 9.753], [5.182, 1.82, 8.096], [1.418, 0.763, 12.228], [3.006, 1.242, 12.234], [3.315, 2.814, 12.57], [1.046, 8.33, 8.539], [1.037, 9.698, 12.232], [8.504, 9.627, 24.044], [5.006, 0.562, 25.572], [8.115, 7.461, 14.083], [1.568, 0.128, 20.096], [1.508, 9.356, 21.844], [4.874, 5.251, 20.075], [8.524, 9.364, 21.961], [4.96, 9.373, 21.838], [10.325, 2.716, 21.503], [10.252, 5.495, 23.763], [1.5, 4.376, 24.048], [3.254, 0.239, 23.76], [3.253, 5.486, 23.754], [8.789, 0.166, 18.182], [10.254, 0.244, 23.752], [4.922, 4.09, 21.925], [1.565, 5.433, 20.055], [6.754, 6.962, 25.145], [1.502, 0.561, 25.573], [10.274, 6.477, 19.986], [5.019, 0.091, 20.078], [1.5, 3.003, 25.523], [3.234, 4.046, 19.904], [10.414, 3.917, 19.832], [4.999, 3.004, 25.526], [8.677, 5.191, 20.106], [3.252, 2.96, 23.566], [3.166, 9.25, 19.851], [6.7, 2.735, 21.444], [8.501, 5.814, 25.579], [8.492, 4.128, 18.155], [1.49, 4.101, 21.887], [1.564, 6.831, 21.631], [10.227, 1.352, 19.922], [10.253, 8.218, 23.566], [6.753, 8.216, 23.562], [6.796, 8.031, 21.513], [10.254, 6.965, 25.151], [5.004, 5.813, 25.568], [6.852, 9.278, 19.986], [10.254, 2.968, 23.565], [8.637, 4.122, 21.888], [3.254, 6.959, 25.141], [3.254, 8.212, 23.558], [10.255, 1.711, 25.146], [6.755, 0.243, 23.755], [6.754, 1.709, 25.15], [3.27, 2.678, 21.425], [3.302, 1.254, 19.855], [8.505, 0.561, 25.572], [1.503, 9.626, 24.044], [3.254, 1.709, 25.151], [10.26, 7.903, 21.447], [6.707, 4.275, 20.121], [8.503, 8.256, 25.518], [3.255, 7.974, 21.385], [5.003, 8.254, 25.516], [8.506, 3.003, 25.52], [5.003, 4.371, 24.048], [6.754, 5.491, 23.756], [8.504, 4.378, 24.05], [8.482, 1.634, 21.722], [8.172, 2.647, 12.973], [5.184, 6.827, 21.348], [1.506, 8.255, 25.517], [5.005, 9.625, 24.044], [5.017, 9.785, 18.096], [8.425, 0.177, 20.306], [1.506, 5.814, 25.574], [1.533, 1.529, 21.624], [6.748, 2.964, 23.569], [3.911, 6.772, 15.894], [8.365, 6.813, 21.48], [10.175, 9.302, 19.984], [9.445, 6.322, 16.768], [10.308, 3.175, 14.477], [4.557, 7.872, 17.695], [1.372, 5.75, 18.054], [0.584, 1.489, 13.385], [6.82, 7.697, 16.456], [5.344, 5.919, 18.215], [7.734, 6.521, 18.842], [6.081, 2.255, 14.523], [1.199, 10.241, 16.251], [5.01, 1.58, 21.652], [4.347, 1.556, 15.297], [10.021, 1.67, 16.003], [6.734, 1.334, 19.873], [8.221, 3.723, 15.263], [9.238, 8.787, 17.919], [7.587, 5.64, 17.181], [8.848, 6.395, 12.486], [9.919, 3.449, 11.234], [6.476, 4.665, 13.467], [9.943, 2.412, 17.904], [1.33, 0.702, 17.92]]}, "structure_after_r2SCAN": {"cell_angstrom": [10.5, 10.5, 31.0], "elements": "O O Si O Si Si Si O O O O Si O O O O O O O Si O Si O Si O Si Si O O Si O Si O O O O O Si O O Si O Si Si O O Si O O O O Si Si O O O Si O Si O O O O O O O O Si O Si Si O Hf O O Hf O Hf O O Hf O Hf O O O O O Hf Hf O O Hf O O O O Hf O O Hf O O O O O O O Hf Hf O O O O Hf O Hf O Hf Hf O O Hf Hf Hf O O Hf O O Hf O Hf O O O O Hf O Hf O O O O O O O Ce Ce O O O O O O Te O Te O O O Te Te Ce O O Ce O", "tags": "011100011011011010010101011011011011110001000101111110110001100010011101221111111222212112211211212112111122122121222221122211212222211122112121111111111111111111111111", "positions_angstrom": [[1.367, 3.552, 9.452], [2.947, 7.909, 13.776], [6.921, 4.791, 9.897], [4.773, 0.124, 14.055], [2.68, 0.043, 7.657], [1.785, 3.06, 7.956], [7.221, 2.867, 6.341], [4.288, 6.044, 12.63], [0.117, 7.288, 11.596], [1.906, 1.447, 7.889], [6.667, 10.358, 12.014], [4.065, 7.66, 12.64], [5.672, 4.278, 9.044], [5.482, 8.323, 13.054], [9.2, 9.189, 16.103], [3.459, 10.0, 9.003], [2.679, 1.041, 15.472], [0.466, 3.497, 7.031], [2.461, 7.602, 8.983], [7.271, 3.32, 14.094], [6.526, 1.433, 5.94], [2.925, 7.519, 15.382], [8.234, 2.994, 7.693], [7.836, 10.226, 10.894], [9.153, 5.465, 6.963], [5.41, 4.949, 12.319], [6.04, 9.799, 13.432], [6.089, 9.77, 7.174], [8.592, 1.15, 10.756], [7.925, 8.482, 15.398], [8.081, 5.749, 9.281], [0.081, 8.856, 11.267], [8.966, 9.184, 11.436], [5.876, 3.805, 6.554], [2.955, 8.948, 16.262], [1.593, 6.636, 15.661], [6.324, 5.648, 11.136], [1.013, 3.013, 10.902], [10.291, 7.312, 8.276], [7.688, 7.738, 7.751], [4.943, 3.433, 7.864], [3.668, 6.658, 19.901], [8.811, 6.591, 8.084], [9.366, 3.856, 6.811], [3.839, 0.305, 6.509], [3.721, 8.256, 11.148], [5.399, 0.698, 6.906], [2.058, 3.579, 12.025], [1.033, 1.404, 10.833], [3.674, 2.962, 14.183], [0.708, 4.16, 16.39], [0.845, 5.751, 16.835], [8.61, 2.63, 11.357], [5.242, 8.067, 8.964], [7.533, 3.477, 10.548], [4.682, 3.551, 11.877], [3.756, 8.474, 9.535], [8.5, 3.417, 5.421], [6.584, 8.789, 8.341], [7.136, 9.666, 14.596], [10.252, 5.072, 13.532], [1.533, 9.385, 7.36], [3.312, 3.668, 7.654], [7.314, 9.8, 9.39], [0.835, 8.759, 17.631], [0.505, 9.265, 9.753], [5.182, 1.82, 8.096], [1.498, 0.75, 12.264], [3.092, 1.223, 12.283], [3.402, 2.804, 12.587], [1.046, 8.33, 8.539], [1.103, 9.684, 12.222], [8.913, 9.688, 24.199], [5.415, 0.624, 25.727], [8.407, 7.446, 14.221], [1.973, 0.155, 20.283], [1.902, 9.409, 21.986], [5.274, 5.282, 20.21], [8.931, 9.42, 22.106], [5.37, 9.425, 21.984], [10.734, 2.766, 21.674], [10.661, 5.556, 23.918], [1.909, 4.437, 24.203], [3.663, 0.3, 23.915], [3.662, 5.548, 23.909], [9.173, 0.235, 18.332], [10.663, 0.305, 23.907], [5.322, 4.148, 22.06], [1.966, 5.48, 20.208], [7.163, 7.024, 25.3], [1.911, 0.622, 25.728], [10.679, 6.514, 20.151], [5.422, 0.14, 20.228], [1.908, 3.064, 25.678], [3.634, 4.075, 20.041], [10.792, 3.95, 19.975], [5.408, 3.066, 25.682], [9.074, 5.247, 20.276], [3.661, 3.022, 23.721], [3.56, 9.282, 20.006], [7.099, 2.786, 21.605], [8.91, 5.876, 25.734], [8.876, 4.143, 18.276], [1.888, 4.16, 22.018], [1.975, 6.889, 21.774], [10.646, 1.396, 20.074], [10.662, 8.279, 23.721], [7.162, 8.277, 23.717], [7.196, 8.097, 21.676], [10.663, 7.026, 25.306], [5.412, 5.874, 25.723], [7.26, 9.329, 20.13], [10.663, 3.029, 23.72], [9.048, 4.182, 22.039], [3.663, 7.021, 25.296], [3.662, 8.274, 23.712], [10.664, 1.772, 25.301], [7.164, 0.305, 23.91], [7.163, 1.77, 25.305], [3.672, 2.725, 21.585], [3.689, 1.293, 20.016], [8.914, 0.623, 25.727], [1.912, 9.688, 24.199], [3.663, 1.771, 25.306], [10.66, 7.957, 21.597], [7.12, 4.323, 20.274], [8.912, 8.318, 25.673], [3.667, 8.011, 21.536], [5.412, 8.316, 25.671], [8.914, 3.064, 25.675], [5.412, 4.433, 24.202], [7.163, 5.552, 23.911], [8.913, 4.44, 24.205], [8.894, 1.69, 21.868], [8.294, 2.695, 12.935], [5.598, 6.894, 21.429], [1.914, 8.316, 25.672], [5.414, 9.687, 24.199], [5.407, 9.798, 18.249], [8.828, 0.226, 20.474], [1.914, 5.875, 25.729], [1.935, 1.575, 21.792], [7.157, 3.026, 23.724], [4.278, 6.886, 15.931], [8.751, 6.866, 21.609], [10.564, 9.331, 20.108], [9.785, 6.33, 16.871], [10.42, 3.118, 14.632], [4.94, 7.884, 17.808], [1.705, 5.7, 18.175], [0.658, 1.479, 13.407], [7.08, 7.726, 16.553], [5.75, 5.896, 18.331], [8.129, 6.559, 18.964], [6.204, 2.195, 14.371], [1.474, 10.241, 16.375], [5.41, 1.63, 21.797], [4.51, 1.572, 15.296], [10.243, 1.723, 16.186], [7.14, 1.386, 20.034], [8.312, 3.735, 15.221], [9.506, 8.868, 18.027], [7.938, 5.645, 17.346], [9.043, 6.275, 12.665], [9.992, 3.471, 11.205], [6.557, 4.671, 13.448], [10.397, 2.472, 18.109], [1.714, 0.696, 18.017]]}, "run_times": ["melt and quench of 2 cells with the learned potential PET-MAD, 64 runs (168 atoms): 3,313 to 7,117 s each on 4 vCPUs (AMD EPYC).", "r²SCAN relaxation, 127 runs (168 atoms): 425 to 18,325 s each on 16 vCPUs (AMD EPYC, Intel Xeon).", "HSE06 single point, 4 runs (168 atoms): 764 to 3,109 s each on 16 vCPUs (AMD EPYC, Intel Xeon)."]}